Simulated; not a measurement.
{"molecule": "TaOI2", "what": "The cross section and rate for the ionisation of diiodooxotantalum by electrons, with its polarisability, in the gas", "formula": "I2OTa", "about": "Each species is calculated as one molecule in vacuum, in its lowest form found. Molecules are chosen to fill series, and some have never been made.", "series": ["The ions of MOI2, in the gas", "The ions of Ta(O)X2, in the gas", "The ions of TaOIₙ, in the gas"], "method": {"structure": "The lowest form found of the neutral, a doublet, from starts that the learned potential OrbMol-v2 proposed. It was relaxed in ωB97X-D3(BJ), in PySCF.", "cross_section": "The binary-encounter-Bethe (BEB) model of Kim and Rudd (Phys. Rev. A 50, 3954), a formula with no fitted constant, on the binding and kinetic energies of Hartree–Fock orbitals from PySCF 2.15.1. Those are in def2-TZVP. The level with the largest share (82%) of the orbital that ωB97X-D3(BJ)'s ion lacks is moved to ωB97M-V's vertical ionisation energy, as is any that lies above that, and the others keep Hartree–Fock's energies, which are often too deep. The rates depend strongly on those levels, so they're rougher than the peak. It's the total over all the ions that a collision gives, but leaves out excitation followed by autoionisation. Orbitals of like energies are listed together. Atoms beyond Ne have that basis uncontracted, and SBKJC core potentials, after Huo and Kim (Chem. Phys. Lett. 319, 576). Ionisation from those cores is left out.", "on_G₀W₀'s_levels": "The same sum, on ωB97X-D3(BJ)'s orbitals in that basis, with their binding energies from PySCF's G₀W₀ (density-fitted, by analytic continuation), and with no level moved. Each estimates a band of the photoelectron spectrum, without spin–orbit coupling, though beyond about 20 eV a real band often breaks up into satellites. Levels that DFT puts deeper than 40 eV only keep DFT's energies, and are marked so. A level's make-up is Löwdin's, in the free atoms' orbitals. Each spin has levels of its own, which only roughly stand for the ion's multiplets.", "dipole_and_polarisability": "ωB97M-V without its VV10 term, in PySCF, with all electrons in x2c-TZVPPall and diffuse functions. The polarisability is the electronic part alone, from the dipole in small static fields."}, "checks_against_measurements": ["On 1 measured peak cross section of a transition metal's compound, BEB on Hartree–Fock's levels is off by 0.30 Å² (2.0%), but that is too few to judge. BEB on G₀W₀'s levels is off by 9.7%.", "The rates, and the cross sections away from the peak, aren't checked.", "On 23 measured first photoelectron bands of transition metals' compounds (mostly closed shells), G₀W₀ is off by a mean of 0.25 eV (2.6%) and at most 0.7 eV, which passes the limit of 5% that was set beforehand. Their deeper levels aren't checked.", "On 16 measured polarisabilities (of hydrides, halides, three metallocenes and OsO4), ωB97M-V is off by a mean of 0.31 Å³ (3.6%), which passes the limit of 6% that was set beforehand, as do its trends. It had no case like this one, so this counts as unchecked."], "vertical_ionisation_energy_eV": {"ωB97M-V": 8.64, "PBE0-D3(BJ)": 8.53, "r²SCAN-D4": 8.52, "B2GP-PLYP-D3(BJ)": 8.36, "CCSD(T)": 8.45}, "Hartree–Fock_orbitals_[binding_eV,kinetic_eV,electrons]": [[10.5, 29.7, 1, "moved to the ionisation energy"], [10.7, 15.5, 2], [11.1, 13.1, 3], [11.2, 13.9, 2], [11.3, 18.0, 1], [11.8, 20.0, 2], [13.2, 16.4, 1], [13.4, 18.3, 1], [13.6, 48.9, 1], [14.3, 46.0, 1], [14.6, 52.7, 2], [15.0, 62.4, 2], [24.8, 11.1, 4], [32.9, 81.0, 1], [33.6, 82.5, 1], [50.4, 47.2, 2], [52.3, 46.1, 4], [90.3, 35.8, 2], [559.8, 794.6, 2]], "BEB_cross_section_Å²": {"10 eV": 0.135, "12 eV": 0.921, "15 eV": 3.51, "20 eV": 7.46, "30 eV": 11.9, "50 eV": 14.7, "70 eV": 14.9, "100 eV": 14.0, "200 eV": 10.7, "500 eV": 6.09, "1000 eV": 3.66}, "its_peak": {"eV": 62, "Å²": 15.0}, "BEB_rate_coefficient_for_Maxwellian_electrons_m³_per_s": {"kT = 2 eV": {"value": 5.6e-16, "with_the_methods'_highest_and_lowest_ionisation_energies": [5.6e-16, 5.9e-16]}, "kT = 3 eV": {"value": 4.4e-15, "with_the_methods'_highest_and_lowest_ionisation_energies": [4.4e-15, 4.5e-15]}, "kT = 5 eV": {"value": 2.7e-14, "with_the_methods'_highest_and_lowest_ionisation_energies": [2.7e-14, 2.7e-14]}, "kT = 10 eV": {"value": 1.2e-13, "with_the_methods'_highest_and_lowest_ionisation_energies": [1.2e-13, 1.2e-13]}}, "on_G₀W₀'s_levels": {"G₀W₀_levels_[binding_eV,kinetic_eV,electrons,make-up]": [[8.8, 32.2, 1, "70% Ta 5d, 22% Ta 6s"], [10.3, 17.3, 2, "92% I 5p"], [10.7, 13.6, 3, "92% I 5p"], [10.7, 17.3, 2, "88% I 5p"], [10.8, 14.2, 1, "83% I 5p"], [11.2, 21.7, 2, "83% I 5p"], [12.5, 17.7, 2, "70% I 5p"], [12.7, 53.6, 2, "74% O 2p, 24% Ta 5d"], [13.0, 46.7, 2, "58% O 2p, 30% Ta 5d"], [13.0, 60.5, 2, "68% O 2p"], [21.3, 11.3, 4, "90% I 5s"], [27.8, 83.3, 2, "80% O 2s"], [46.1, 46.8, 2, "99% Ta 5p", "DFT's"], [47.0, 46.1, 4, "96% Ta 5p", "DFT's"], [80.9, 36.4, 2, "98% Ta 5s", "DFT's"], [523.5, 793.9, 2, "100% O 1s", "DFT's"]], "BEB_cross_section_Å²": {"10 eV": 0.112, "12 eV": 1.33, "15 eV": 4.42, "20 eV": 8.63, "30 eV": 13.5, "50 eV": 16.4, "70 eV": 16.5, "100 eV": 15.5, "200 eV": 11.7, "500 eV": 6.66, "1000 eV": 3.99}, "its_peak": {"eV": 61, "Å²": 16.7}, "BEB_rate_coefficient_for_Maxwellian_electrons_m³_per_s": {"kT = 2 eV": 7e-16, "kT = 3 eV": 5.4e-15, "kT = 5 eV": 3.1e-14, "kT = 10 eV": 1.4e-13}, "agreement": "Its first level, at 8.77 eV, is 1% above ωB97M-V's vertical ionisation energy without its spin–orbit shift. Its peak is 11% above that on Hartree–Fock's levels, and its rate at kT = 3 eV is 22% above theirs."}, "in_ωB97M-V": {"dipole_moment_D": 1.93, "mean_polarisability_Å³": 16.7}, "atoms_in_ωB97X-D3(BJ)_Å": "Ta 0.000 0.000 0.000; O 0.392 -1.650 0.071; I -2.437 0.497 -0.822; I 1.942 1.607 0.714", "run_times": ["ωB97X-D3(BJ) relaxations of a neutral species, with its vibrations, and its single points in four functionals and with spin–orbit coupling, and its ions at that structure, its Hartree–Fock orbitals and its dipole in small fields, in PySCF (4 atoms): 780 s on 8 vCPUs (AMD EPYC).", "ωB97X-D3(BJ) single points of a neutral and its cation, with the neutral's Hartree–Fock orbitals and G0W0 levels, in PySCF (4 atoms): 98 s on 8 vCPUs (AMD EPYC)."]}